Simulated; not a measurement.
{"formula": "Sr2I3Cl", "space_group": "C2/m", "property": "refractive index and optical absorption", "method": {"name": "r²SCAN+rVV10 by independent particles, moved to HSE06's gap, without excitons, local fields, phonons or spin–orbit coupling", "program": "dft", "known_error": "In our tests on 54 crystals with direct gaps over 1.2 eV, it missed the refractive index measured below the gap by 3% on average, while Abbe numbers were about a quarter too high, and absorption near the edge was often only half the measured."}, "notes": ["If p, d or f levels of I form a band edge, spin–orbit coupling mixes them, which can brighten a weak or forbidden transition, though not one that parity forbids, and can shrink the spread between polarisations.", "The onsets rest on HSE06's gap, which is too narrow in such halides, and leave out excitons, which lower a real edge and so take back part of that error. In our tests on five, that gap lay from 1.5 eV under the measured edge of absorption to 0.3 above it.", "The remaining notes are on the crystal's structure and ground state.", "The gap of a halide in r²SCAN+rVV10 is typically 25 to 35% too narrow, by our tests.", "With spin–orbit coupling a gap in r²SCAN+rVV10 is usually too narrow, so it needn't be nearer the real one than the gap without."], "caution": "Some of these results are doubtful; see the notes after them.", "values": {"refractive_index_at_long_wavelengths": 1.87, "electronic_permittivity": 3.48, "refractive_index_at_589_nm": 1.91, "refractive_index_at_589_nm_by_polarisation": {"along b": 1.9, "at 29° from a": 1.9, "at 54° from c": 1.92}, "birefringence_at_long_wavelengths": 0.017, "birefringence_at_589_nm": 0.02, "abbe_number": 27, "onset_of_direct_absorption_at_1_per_μm_eV": 4.86, "onset_above_band_gap_eV": 0.13, "onset_of_direct_absorption_at_10_per_μm_eV": 5.52, "direct_absorption_at_589_nm_per_μm": 0, "efficiency_of_an_ideal_solar_cell_0.5_μm_thick_by_direct_absorption_percent": 0.0}, "structure": {"cell": {"a": 18.165, "b": 4.794, "c": 12.17, "beta": 115.81}, "sites": [["Sr", "4i", 0.1072, 0, 0.4308], ["Sr", "4i", 0.3579, 0, 0.1771], ["I", "4i", 0.1556, 0, 0.0149], ["I", "4i", 0.278, 0, 0.3835], ["I", "4i", 0.4467, 0, 0.7714], ["Cl", "4i", 0.0722, 0, 0.6526]], "relaxed_in": "r²SCAN+rVV10", "starting_structure": "a calculated one from the Alexandria database"}, "ground_state": {"method": "r²SCAN+rVV10", "program": "dft", "energy_above_hull_meV_per_atom": 28, "magnetic_order": "none"}, "notes_on_the_results": {"notes": ["Every transition is moved up by 0.63 eV, which makes the least direct gap 4.74 eV, as in HSE06. That is also its band gap, to within 0.02 eV.", "The transition across r²SCAN+rVV10's least direct gap, at Γ, is weak: its Kane energy 2|p|²/m is 0.93 eV, as a mean over polarisations. The first transition at that point whose mean Kane energy is 1 eV or more lies 0.26 eV higher.", "Some polarisation reaches 1 per μm at 4.76 eV, and each has done so by 5.10 eV. But they don't all reach it at once until 5.29 eV.", "Up to 12 eV, the mean ε₂, smoothed by 0.1 eV, has a peak of 6.9 at 8.0 eV.", "Spin–orbit coupling, which is left out, narrows the least direct gap by 0.25 eV, and may move the onsets by as much."]}, "run_times": {"this_property": ["HSE06 single point with band energies (12 atoms, 16 k-points, bands at 6 k-points): 41 s on 16 vCPUs (Intel Xeon).", "r²SCAN+rVV10 single point with independent-particle optics (12 atoms, 36 k-points, 178 bands, k·p interpolation between the k-points): 70 s on 4 vCPUs (AMD EPYC).", "r²SCAN+rVV10 single point with independent-particle optics (12 atoms, 36 k-points, 1 k-point for the optics, 57 empty bands): 35 s on 4 vCPUs (AMD EPYC).", "Together these used 18 vCPU-minutes."]}}